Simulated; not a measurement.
{"formula": "ZrCo2", "space_group": "Fd-3m", "property": "relaxed structure and ground state", "method": {"name": "r²SCAN+D4", "program": "dft", "in_general": "The crystal is relaxed with density functional theory in a plane-wave PAW code, using r²SCAN+D4, with spin. That is r²SCAN, a meta-GGA functional, with the D4 correction for dispersion forces. DFT starts from a learned potential's guess (PET-MAD or PET-OMat) where that lies near the starting structure, and from the starting structure too where the guess goes far. A few collinear magnetic orders are tried wherever a moment survives, and the relaxation keeps the starting symmetry unless such an order lowers it. All this is at 0 K, for perfectly ordered crystals, without zero-point energy, spin–orbit coupling or a Hubbard U. D4 adds an attraction between pairs of atoms, whose strength goes by their elements, their numbers of neighbours and their estimated charges, and a term for triples. For many elements the pairs' strength can change abruptly with the number of neighbours, which put steps of up to 40 meV per atom in the energies of their measured crystals as we scaled the cells. Such steps turned up with Be, Na, Mg, K, Ca, Cr, Mn, Fe, Co, Ni, Rb, Sr, Tc, Ru, Pd, In, Sn, Cs, Ba, Eu, Re, Os, Tl and Pb, though seldom with some of them. Smaller ones, of up to about 7 meV per atom, also turned up with some of the other elements, most often Mo and W.", "caveats": ["In our tests, without D4, r²SCAN made most magnetic metals' net moments too large, a few by over half. A weak moment can be several times too large, and even a large one may not be real.", "r²SCAN puts the magnetic metals Cr, Fe and Co too low in energy beside many of their compounds, so one that has been made can seem unstable, most of all where that element is among its competing phases. In our tests, the formation energies of CoSb, Co₂P, Zr₂Co, HfCo₂, FeGe, FeSi and Cr₃Si lay about 0.1 to 0.2 eV per atom above measured ones, but those of Pt's alloys with Cr or Fe (CrPt₃, FePt, FePt₃ and Fe₃Pt) lay about as far below."]}, "notes": ["r²SCAN puts the magnetic metals Cr, Fe and Co too low in energy beside many of their compounds, so one that has been made can seem unstable, most of all where that element is among its competing phases. In our tests, the formation energies of CoSb, Co₂P, Zr₂Co, HfCo₂, FeGe, FeSi and Cr₃Si lay about 0.1 to 0.2 eV per atom above measured ones, but those of Pt's alloys with Cr or Fe (CrPt₃, FePt, FePt₃ and Fe₃Pt) lay about as far below.", "In our tests, without D4, r²SCAN made most magnetic metals' net moments too large, a few by over half. A weak moment can be several times too large, and even a large one may not be real.", "The dispersion term of r²SCAN+D4 can change abruptly with an atom's number of neighbours. As we scaled measured crystals' cells, this put steps of up to 9 meV per atom in the energies of some with Co. We didn't check this crystal or its elements' references for such a step. One could make its cell and energy wrong."], "structure": {"origin_choice": 2, "cell": {"a": 6.93}, "sites": [["Zr", "8a", 0.125, 0.125, 0.125], ["Co", "16d", 0.5, 0.5, 0.5]], "relaxed_in": "r²SCAN+D4", "starting_structure": "a measured one from the Crystallography Open Database", "before_relaxation": {"space_group": "Fd-3m", "origin_choice": 2, "cell": {"a": 6.933}, "sites": [["Zr", "8a", 0.125, 0.125, 0.125], ["Co", "16d", 0.5, 0.5, 0.5]]}}, "values": {"volume_Å3_per_atom": 13.87, "density_g_per_cm3": 8.35, "formation_energy_eV_per_atom": -0.207, "band_gap_eV": 0.0, "magnetic_order": "ferromagnetic", "net_spin_moment_μB_per_formula_unit": 2.02, "largest_atomic_spin_moment_μB": 1.37}, "measured": ["Measured at an unlisted temperature: a = 6.933 Å (Journal of Alloys and Compounds 356, 69, 2003; COD 1532069). The relaxed volume is 0.1% smaller."], "notes_on_the_results": {"notes": ["Relaxed ZrCo₂: space group Fd-3m, 6 atoms in the primitive cell, 13.87 Å³ per atom, 8.35 g/cm³", "Neighbours: Zr has 12 Co at 2.87 Å and 4 Zr at 3.00 Å. Co has 6 Co at 2.45 Å and 6 Zr at 2.87 Å [icosahedron].", "Formation energy: −0.207 eV per atom, from ω-Zr (space group P6/mmm; r²SCAN+D4 puts this form 13 meV per atom lower than hcp Zr) and ferromagnetic fcc Co (space group Fm-3m; r²SCAN+D4 puts this form 26 meV per atom lower than hcp Co).", "Magnetism: ferromagnetic, with a net moment of 2.02 μB per formula unit (μ₀M = 0.566 T). The moments within atomic spheres, whose radii are about 0.4 of each atom's shortest bond and so grow with it, are Zr −0.34, Co 1.37 μB. The opposed moments on Zr are too small to count in the order's name, and over 0.5 μB they would make it ferrimagnetic.", "This is the lowest state found from seven collinear starts. On the structure relaxed from parallel spins, rougher runs with fewer k-points give the states these energies in meV per Co, by the share of Co–Co pairs that are opposed: parallel, 0; 1/4 at 2.45 Å and half at 4.24 Å, +53; 1/3 at 2.45 Å and 2/3 at 4.24 Å, +85; 2/3 at 2.45 Å and 1/3 at 4.24 Å, +110. With each relaxed and with the full k-points, the best other state lies 46 meV per Co higher. The list leaves out further states, from +111 up.", "Band gap (r²SCAN+D4): none, so it is a metal. The density of states at the Fermi level, averaged over about 0.1 eV, is 0.62 per eV per atom. Its spin polarisation is 35%, in favour of the majority spin."]}, "run_times": {"this_calculation": ["r²SCAN+D4 single point, 11 runs: from 4 s (6 atoms, 7×7×7 k-mesh, light settings) to 30 s (12 atoms, 256 k-points, spin-polarised, light settings) on 4 vCPUs (AMD EPYC), summing to 2.5 min.", "r²SCAN+D4 single point (12 atoms, 500 k-points, spin-polarised): 11 s on 16 vCPUs (AMD EPYC).", "r²SCAN+D4 relaxation (6 atoms, 8×8×8 k-mesh, spin-polarised, 5 steps): 9 s on 4 vCPUs (AMD EPYC).", "r²SCAN+D4 relaxation, 3 runs (spin-polarised): from 9 s (6 atoms, 432 k-points, 2 steps) to 51 s (12 atoms, 256 k-points, 9 steps) on 16 vCPUs, summing to 70 s.", "r²SCAN+D4 single point (6 atoms, 7×7×7 k-mesh, spin-polarised, light settings): 12 s on 4 vCPUs (AMD EPYC).", "r²SCAN+D4 single point with band energies (6 atoms, 1,024 k-points, bands at 108 k-points, spin-polarised): 12 s on 4 vCPUs (AMD EPYC).", "Together these used 34 vCPU-minutes."]}}